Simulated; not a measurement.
{"formula": "Fe2Si", "space_group": "P-3m1", "property": "relaxed structure and formation energy", "method": {"name": "r²SCAN", "program": "dft", "known_error": "On magnetic metals in our tests, it missed measured formation enthalpies by 0.08 eV per atom and volumes by 2% on average."}, "notes": ["A learned potential took the relaxation's first steps, and DFT finished it. No distortion of lower symmetry was looked for, except any that an order of spins or orbitals brings, so the crystal may be unstable against one.", "The hull is built from a list of measured and predicted phases of these elements, in the same method. Most of those were relaxed by a learned potential and then loosely by DFT, which in a few left the potential's cell as it was.", "In our tests the cohesive energies of 22 transition metals missed by 0.4 eV per atom on average, and a compound carries its elements' errors in proportion.", "The states at the Fermi level are averaged over about 0.1 eV.", "A label such as Fe1 counts that element's sites, in the structure's order.", "The formation energy is relative to ferromagnetic bcc Fe and diamond Si.", "r²SCAN puts the magnetic metals Cr, Fe and Co too low in energy beside many of their compounds, so one that has been made can seem unstable, most of all where that element is among its competing phases. In our tests, the formation energies of CoSb, Co₂P, Zr₂Co, HfCo₂, FeGe, FeSi and Cr₃Si lay about 0.1 to 0.2 eV per atom above measured ones, but those of Pt's alloys with Cr or Fe (CrPt₃, FePt, FePt₃ and Fe₃Pt) lay about as far below.", "r²SCAN can give a metal moments that are too large, or that the real one lacks, and can choose the wrong order."], "values": {"formation_energy_eV_per_atom": -0.209, "energy_above_hull_meV_per_atom": 28, "cohesive_energy_eV_per_atom": 4.87, "band_gap_eV": 0.0, "states_at_fermi_level_per_eV_per_atom": 0.27, "unenhanced_sommerfeld_coefficient_mJ_per_K2_per_mol_of_atoms": 0.63, "density_g_per_cm3": 7.33, "volume_Å3_per_atom": 10.56, "magnetic_order": "antiferromagnetic", "kind_of_order_is_decided_in_this_method": true, "net_moment_μB_per_formula_unit": 0.0, "dimensions_of_bonding": 3, "is_polar": false, "nearest_neighbours_Å": {"Fe–Si": 2.35, "Fe–Fe": 2.41}, "neighbours": {"Fe1": "8 Fe at 2.41 Å and 6 Si at 2.73 Å", "Fe2": "8 Fe (2 at 2.41 and 6 at 2.73 Å) and 6 Si at 2.41 Å", "Fe3": "5 Si (3 at 2.35, 1 at 2.40 and 1 at 2.41 Å) and 9 Fe (3 at 2.41, 3 at 2.73 and 3 at 2.83 Å)", "Si": "11 Fe (8 at 2.35 to 2.41 and 3 at 2.73 Å)"}, "shortest_distances_of_other_pairs_Å": {"Si–Si": 2.84}, "lowest_mixture_of_other_formulas": [{"formula": "Fe3Si", "space_group": "Pm-3n", "share_of_atoms": 0.667, "formation_energy_eV_per_atom": -0.217, "structure_is_from": "our own calculations"}, {"formula": "FeSi", "space_group": "P2_13", "share_of_atoms": 0.333, "formation_energy_eV_per_atom": -0.276, "structure_is_from": "the Materials Project"}], "energy_above_that_mixture_meV_per_atom": 28}, "measured": ["Measured on Fe2Si (phase not stated): density 7 g/cm³.", "Measured on Fe2Si (phase not stated): formation enthalpy -77.9 kJ/mol.", "Measured on Fe2Si (phase not stated): formation enthalpy -77.9 kJ/mol, or -0.269 eV/atom."], "structure": {"cell": {"a": 3.898, "c": 4.813}, "sites": [["Fe", "1a", 0, 0, 0], ["Fe", "1b", 0, 0, 0.5], ["Fe", "2d", "1/3", "2/3", 0.1789], ["Si", "2d", "1/3", "2/3", 0.6797]], "relaxed_in": "r²SCAN", "before_relaxation": {"source": "a calculated one from the Materials Project", "space_group": "P-3m1", "cell": {"a": 3.9, "c": 4.817}, "sites": [["Fe", "1a", 0, 0, 0], ["Fe", "1b", 0, 0, 0.5], ["Fe", "2d", "1/3", "2/3", 0.1791], ["Si", "2d", "1/3", "2/3", 0.6812]]}}, "notes_on_the_results": {"notes": ["The Fe₃Si in the mixture lies 15 meV per atom below a measured form, which is in space group Fm-3m (COD 9015475).", "Another structure of this formula, one built by analogy with a form of Ni₂Si, in space group Pnma, lies 24 meV per atom above the crystal.", "The relaxed crystal is itself among the listed phases, one from the Materials Project, and the Materials Project or the COD lists a sample in its space group.", "Its electrons could fill whole bands, but these overlap the next by at least 1.54 eV."]}, "run_times": {"relaxation_and_ground_state": ["r²SCAN single point, 16 runs: from 13 s (6 atoms, 800 k-points, light settings) to 3.5 min (6 atoms, 800 k-points, spin-polarised, light settings) on 4 vCPUs (AMD EPYC), summing to 16 min.", "r²SCAN single point, 5 runs (12 atoms, spin-polarised): from 12 s (845 k-points) to 3.3 min (400 k-points, light settings) on 16 vCPUs, summing to 9.0 min.", "r²SCAN relaxation, 4 runs (spin-polarised): from 23 s (6 atoms, 486 k-points, 9 steps) to 88 s (12 atoms, 280 k-points, 6 steps) on 16 vCPUs, summing to 2.9 min.", "r²SCAN single point with band energies (12 atoms, 845 k-points, bands at 235 k-points, spin-polarised): 45 s on 16 vCPUs (Intel Xeon).", "Together these used 4.4 vCPU-hours."]}}